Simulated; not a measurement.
{"formula": "Ca3(PO4)2", "space_group": "P2_1/c", "property": "refractive index and optical absorption", "method": {"name": "r²SCAN by independent particles, moved to HSE06's gap, without excitons, local fields, phonons or spin–orbit coupling", "program": "dft", "known_error": "In our tests on 54 crystals with direct gaps over 1.2 eV, it missed the refractive index measured below the gap by 3% on average, while Abbe numbers were about a quarter too high, and absorption near the edge was often only half the measured."}, "notes": ["The onsets share the error of HSE06's gap. In our tests on 19 crystals other than halides to which it gave over 6 eV, HSE06 missed the measured gap, mostly an edge of absorption, by 0.65 eV on average, and was usually too narrow.", "The remaining notes are on the crystal's structure and ground state.", "The gap in r²SCAN is typically 20 to 30% too narrow, by our tests."], "caution": "The crystal's structure or ground state is in some doubt; see the notes after the results.", "values": {"refractive_index_at_long_wavelengths": 1.55, "electronic_permittivity": 2.4, "refractive_index_at_589_nm": 1.56, "refractive_index_at_589_nm_by_polarisation": {"at 60° from a": 1.54, "at 27° from c": 1.57, "along b": 1.57}, "birefringence_at_long_wavelengths": 0.03, "birefringence_at_589_nm": 0.03, "abbe_number": 69, "onset_of_direct_absorption_at_1_per_μm_eV": 7.4, "onset_above_band_gap_eV": 1.03, "onset_of_direct_absorption_at_10_per_μm_eV": 8.08, "direct_absorption_at_589_nm_per_μm": 0, "efficiency_of_an_ideal_solar_cell_0.5_μm_thick_by_direct_absorption_percent": 0.0}, "measured": ["Measured: refractive index 1.591 (α, at 589 nm, greatest principal value).", "Measured: refractive index 1.588 (α, at 589 nm, least principal value).", "Measured: size of the birefringence 0.003 (α)."], "structure": {"cell": {"a": 5.448, "b": 9.388, "c": 9.573, "beta": 123.76}, "sites": [["Ca", "2a", 0, 0, 0], ["Ca", "4e", 0.0655, 0.1449, 0.6356], ["P", "4e", 0.3161, 0.6928, 0.2926], ["O", "4e", 0.1614, 0.5909, 0.1404], ["O", "4e", 0.2012, 0.6531, 0.7373], ["O", "4e", 0.2378, 0.649, 0.4188], ["O", "4e", 0.35, 0.1848, 0.1273]], "relaxed_in": "r²SCAN", "starting_structure": "a guess, made by putting other elements into another crystal's structure, and relaxing or resizing it with learned potentials"}, "ground_state": {"method": "r²SCAN", "program": "dft", "energy_above_hull_meV_per_atom": 56, "magnetic_order": "none"}, "notes_on_the_results": {"notes": ["Every transition is moved up by 1.12 eV, which makes the least direct gap 6.37 eV, as in HSE06. That is also its band gap, to within 0.02 eV.", "The transition across r²SCAN's least direct gap, at Γ, is weak: its Kane energy 2|p|²/m is 0.01 eV, as a mean over polarisations. That is summed over the 2 transitions within about 0.03 eV of the lowest. The first transition at that point whose mean Kane energy is 1 eV or more lies 1.37 eV higher.", "Direct absorption that is under 1 per μm, but can still matter in a thick piece, begins at the least direct gap of 6.37 eV.", "Some polarisation reaches 1 per μm at 7.13 eV, and at 7.65 eV all of them do, a spread of 0.51 eV. The first polarisation lies along b and the last along a, 90° apart.", "Up to 13 eV, the mean ε₂, smoothed by 0.1 eV, has a peak of 2.9 at 11.4 eV.", "The remaining notes are on the crystal's structure and ground state.", "The crystal lies 56 meV per atom above another structure of this formula, one from the Materials Project in space group R3.", "Another structure of this formula, a measured one (COD 9005865) in space group R-3m, lies 41 meV per atom below the crystal."]}, "run_times": {"this_property": ["HSE06 single point with band energies (26 atoms, 12 k-points, bands at 7 k-points): 22 s on 16 vCPUs (AMD EPYC).", "r²SCAN single point with independent-particle optics (26 atoms, 40 k-points, 202 bands, k·p interpolation between the k-points): 1.8 min on 4 vCPUs (AMD EPYC).", "r²SCAN single point with independent-particle optics (26 atoms, 40 k-points, 1 k-point for the optics, 82 empty bands): 32 s on 4 vCPUs (AMD EPYC).", "Together these used 15 vCPU-minutes."]}}